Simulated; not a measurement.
{"formula": "SrGa2S4", "space_group": "Fddd", "property": "relaxed structure and ground state", "method": {"name": "r²SCAN+D4", "program": "dft", "in_general": "The crystal is relaxed with density functional theory in a plane-wave PAW code, using r²SCAN+D4, with spin. That is r²SCAN, a meta-GGA functional, with the D4 correction for dispersion forces. DFT starts from a learned potential's guess (PET-MAD or PET-OMat) where that lies near the starting structure, and from the starting structure too where the guess goes far. A few collinear magnetic orders are tried wherever a moment survives, and the relaxation keeps the starting symmetry unless such an order lowers it. All this is at 0 K, for perfectly ordered crystals, without zero-point energy, spin–orbit coupling or a Hubbard U. D4 adds an attraction between pairs of atoms, whose strength goes by their elements, their numbers of neighbours and their estimated charges, and a term for triples. For many elements the pairs' strength can change abruptly with the number of neighbours, which put steps of up to 40 meV per atom in the energies of their measured crystals as we scaled the cells. Such steps turned up with Be, Na, Mg, K, Ca, Cr, Mn, Fe, Co, Ni, Rb, Sr, Tc, Ru, Pd, In, Sn, Cs, Ba, Eu, Re, Os, Tl and Pb, though seldom with some of them. Smaller ones, of up to about 7 meV per atom, also turned up with some of the other elements, most often Mo and W."}, "notes": ["The dispersion term of r²SCAN+D4 can change abruptly with an atom's number of neighbours. As we scaled measured crystals' cells, this put steps of up to 14 meV per atom in the energies of some with Sr. We didn't check this crystal or its elements' references for such a step. One could make its cell and energy wrong."], "structure": {"origin_choice": 2, "cell": {"a": 12.208, "b": 20.505, "c": 20.845}, "sites": [["Sr", "8a", 0.125, 0.125, 0.125], ["Sr", "8b", 0.125, 0.125, 0.625], ["Sr", "16g", 0.125, 0.125, 0.3732], ["Ga", "32h", 0.0855, 0.3039, 0.2498], ["Ga", "32h", 0.1236, 0.2624, 0.7505], ["S", "32h", 0.0011, 0, 0.9175], ["S", "32h", 0.0012, 0.2503, 0.6678], ["S", "32h", 0.0055, 0.3447, 0.499], ["S", "32h", 0.0148, 0.0779, 0.751]], "relaxed_in": "r²SCAN+D4", "starting_structure": "a calculated one from the Materials Project", "before_relaxation": {"space_group": "Fddd", "origin_choice": 2, "cell": {"a": 12.242, "b": 20.575, "c": 20.993}, "sites": [["Sr", "8a", 0.125, 0.125, 0.125], ["Sr", "8b", 0.125, 0.125, 0.625], ["Sr", "16g", 0.125, 0.125, 0.3733], ["Ga", "32h", 0.0857, 0.3034, 0.2499], ["Ga", "32h", 0.1235, 0.2628, 0.7504], ["S", "32h", 0.001, 0, 0.9179], ["S", "32h", 0.0011, 0.2503, 0.6683], ["S", "32h", 0.0061, 0.3452, 0.499], ["S", "32h", 0.0149, 0.0772, 0.751]]}}, "values": {"volume_Å3_per_atom": 23.29, "density_g_per_cm3": 3.62, "formation_energy_eV_per_atom": -1.387, "band_gap_eV": 3.26, "least_direct_gap_eV": 3.28, "magnetic_order": "none"}, "notes_on_the_results": {"notes": ["Relaxed SrGa₂S₄: space group Fddd, 56 atoms in the primitive cell, 23.29 Å³ per atom, 3.62 g/cm³", "Neighbours: Sr1, Sr2 and Sr3 have 8 S at 3.10 to 3.13 Å. Ga1 and Ga2 have 4 S at 2.24 to 2.30 Å [GaS₄, with angles of 96 to 123°]. S1 and S2 have 2 Ga at 2.29 to 2.30 Å (83 to 84° apart) and 2 Sr at 3.10 to 3.13 Å. S3 and S4 have 2 Ga at 2.24 to 2.30 Å (114° apart) and 2 Sr at 3.10 to 3.11 Å. The shortest Ga–Ga distance is 3.04 Å and Sr–Ga 3.85 Å.", "Formation energy: −1.387 eV per atom, from fcc Sr (space group Fm-3m, ferromagnetic in r²SCAN+D4, unlike the real metal; the moments lower it by about 8 meV per atom), α-Ga (space group Cmce) and orthorhombic S₈ (space group Fddd).", "Magnetism: no moments survive from a start with parallel spins.", "Band gap (r²SCAN+D4): 3.26 eV, indirect, from a point near k = (0, 0.75, 0) to Γ. At their nearest, the two edges' k-points lie 0.23 Å⁻¹ apart. The least direct gap is 3.28 eV, at a point near k = (0, 0.44, 0). Here k is in the reciprocal axes of the conventional cell."]}, "run_times": {"this_calculation": ["The learned potential PET-MAD, first guess at the structure, which DFT may not use (56 atoms): 9 s on 4 vCPUs (AMD EPYC).", "r²SCAN+D4 single point, 2 runs (56 atoms): 18 s (32 k-points) and 30 s (2×2×2 k-mesh, spin-polarised) on 16 vCPUs (AMD EPYC).", "r²SCAN+D4 relaxation (56 atoms, 2×2×2 k-mesh, 5 steps): 18 s on 16 vCPUs (AMD EPYC).", "r²SCAN+D4 single point with band energies, 3 runs (56 atoms, 2×2×2 k-mesh): from 27 s (bands at 15 k-points) to 60 s (bands at 35 k-points) on 16 vCPUs, summing to 1.9 min.", "Together these used 49 vCPU-minutes."]}}